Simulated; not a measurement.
{"formula": "RbNdSe2", "space_group": "R-3m", "property": "band gap under pressure", "method": {"name": "r²SCAN+rVV10, from cells of slightly less and more volume with the shape and atoms relaxed, at 0 K", "program": "our DFT code", "known_error": "In our tests of r²SCAN on nine mostly stiff crystals without moments, the gap's dE/d ln V was on average 1.0 eV from the measured one and its dE/dP 7 meV per GPa, though a soft crystal's error per GPa can be many times that; none of those tests used our PAW files with 4f in the core."}, "notes": ["With 4f held in the core, the band edges are those of the other electrons, and the real crystal may have a 4f level between them.", "The remaining notes are on the crystal's structure and ground state.", "Nd is calculated as trivalent, with its 4f electrons held in the core, so their moment and levels are left out. Its PAW file is pslibrary's, regenerated with an added f projector that was set by agreement with VASP.", "The gap in r²SCAN+rVV10 is usually too narrow, but the 4f levels that are left out, above all Pr's and Tb's, can really lie inside a wide gap, and make the real one narrower still."], "values": {"gap_slope_with_pressure_meV_per_GPa": -51.6, "gap_slope_with_log_volume_eV": 1.99, "least_direct_gap_slope_with_log_volume_eV": 2.16, "hydrostatic_bulk_modulus_GPa": 38.7}, "structure": {"cell": {"a": 4.335, "c": 23.738}, "sites": [["Rb", "3a", 0, 0, 0], ["Nd", "3b", 0, 0, 0.5], ["Se", "6c", 0, 0, 0.2346]], "relaxed_in": "r²SCAN+rVV10", "starting_structure": "a measured one from the Crystallography Open Database"}, "ground_state": {"method": "r²SCAN+rVV10", "program": "our DFT code", "energy_above_hull_meV_per_atom": 0, "band_gap_eV": 2.17, "magnetic_order_without_4f_moments": "none"}, "notes_on_the_results": {"notes": ["With 2% less and more volume (steps of 0.02 in ln V), and the shape and atoms relaxed, the pressure changes by +0.81 and −0.73 GPa, which is a bulk modulus of 38.7 GPa. Each 1% of volume changes a by 0.31% and c by 0.38%.", "The r²SCAN+rVV10 gap changes by −41 meV when squeezed and by +39 meV when stretched, so dE/d ln V is 1.99 eV and dE/dP is −51.6 meV per GPa.", "The least direct gap changes by −44 meV when squeezed and by +42 meV when stretched, so its dE/d ln V is 2.16 eV and its dE/dP is −56.0 meV per GPa."]}, "run_times": {"this_property": ["Our DFT code, r²SCAN+rVV10 relaxation in a fixed cell, 5 runs (4 atoms, 338 k-points): from 10 s (1 step) to 18 s (3 steps) on 4 vCPUs (AMD EPYC), summing to 69 s.", "Our DFT code, r²SCAN+rVV10 single point with band energies, 3 runs (4 atoms, 81 k-points, bands at 40 k-points): 7 to 9 s each on 4 vCPUs (AMD EPYC), summing to 24 s.", "Together these used 6.2 vCPU-minutes."]}}